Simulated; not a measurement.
{"formula": "RuSe2", "space_group": "Pa-3", "property": "shifts of the vibrations at Γ with pressure", "method": {"name": "harmonic modes at Γ, from force constants by perturbation theory in r²SCAN, in cells with 2% less and more volume, with the shape and atoms relaxed", "program": "The DFT code, with our own scripts for the modes and their slopes", "known_error": "In our tests on 14 insulators without moments, half of 62 measured slopes, all under 10 cm⁻¹ per GPa, were met within 0.4, and nine in ten within 1.1."}, "notes": ["A Grüneisen parameter is −d ln ν/d ln V, and a slope is that times the frequency over the bulk modulus, both at zero pressure and 0 K.", "In our tests, two codes' Grüneisen parameters differed by up to 0.15 for lines above 170 cm⁻¹, and mostly by up to 0.4 for those from 90 to 150, and none under 90 was compared. For a line near 90 cm⁻¹ that pressure softens fast, they were −5.9 and −4.4.", "Polar modes are taken at their transverse frequencies."], "structure": {"cell": {"a": 5.971}, "sites": [["Ru", "4a", 0, 0, 0], ["Se", "8c", 0.3803, 0.3803, 0.3803]], "relaxed_in": "r²SCAN", "starting_structure": "a measured one from the Crystallography Open Database"}, "values": {"highest_mode_slope_cm-1_per_GPa": 3.3, "highest_mode_gruneisen_parameter": 1.78, "least_gruneisen_parameter_of_modes_from_50_cm-1": 0.9, "modes": [{"frequency_cm-1": 139, "symmetry": "Au", "allowed_in": "neither Raman nor infrared", "gruneisen_parameter": 0.9, "slope_cm-1_per_GPa": 0.9, "kinetic_energy_and_motion": "Se 59%, Ru 41%"}, {"frequency_cm-1": 140, "symmetry": "Tu", "allowed_in": "infrared", "gruneisen_parameter": 0.9, "slope_cm-1_per_GPa": 0.9, "kinetic_energy_and_motion": "Se 60%, Ru 40%"}, {"frequency_cm-1": 159, "symmetry": "Eu", "allowed_in": "neither Raman nor infrared", "gruneisen_parameter": 1.0, "slope_cm-1_per_GPa": 1.1, "kinetic_energy_and_motion": "Ru 51%, Se 49%"}, {"frequency_cm-1": 195, "symmetry": "Tu", "allowed_in": "infrared", "gruneisen_parameter": 2.18, "slope_cm-1_per_GPa": 2.9, "kinetic_energy_and_motion": "Ru 58%, Se 42%; stretches Ru–Se"}, {"frequency_cm-1": 210, "symmetry": "Eg", "allowed_in": "Raman", "gruneisen_parameter": 1.62, "slope_cm-1_per_GPa": 2.3, "kinetic_energy_and_motion": "Se 100%"}, {"frequency_cm-1": 211, "symmetry": "Au", "allowed_in": "neither Raman nor infrared", "gruneisen_parameter": 1.44, "slope_cm-1_per_GPa": 2.0, "kinetic_energy_and_motion": "Ru 59%, Se 41%"}, {"frequency_cm-1": 213, "symmetry": "Tg", "allowed_in": "Raman", "gruneisen_parameter": 1.62, "slope_cm-1_per_GPa": 2.3, "kinetic_energy_and_motion": "Se 100%"}, {"frequency_cm-1": 224, "symmetry": "Ag", "allowed_in": "Raman", "gruneisen_parameter": 1.47, "slope_cm-1_per_GPa": 2.2, "kinetic_energy_and_motion": "Se 100%; stretches Se–Se"}, {"frequency_cm-1": 228, "symmetry": "Tu", "allowed_in": "infrared", "gruneisen_parameter": 1.04, "slope_cm-1_per_GPa": 1.6, "kinetic_energy_and_motion": "Se 62%, Ru 38%"}, {"frequency_cm-1": 234, "symmetry": "Tu", "allowed_in": "infrared", "gruneisen_parameter": 2.41, "slope_cm-1_per_GPa": 3.8, "kinetic_energy_and_motion": "Ru 65%, Se 35%; stretches Ru–Se"}, {"frequency_cm-1": 236, "symmetry": "Tg", "allowed_in": "Raman", "gruneisen_parameter": 1.55, "slope_cm-1_per_GPa": 2.5, "kinetic_energy_and_motion": "Se 100%"}, {"frequency_cm-1": 248, "symmetry": "Eu", "allowed_in": "neither Raman nor infrared", "gruneisen_parameter": 2.39, "slope_cm-1_per_GPa": 4.0, "kinetic_energy_and_motion": "Se 51%, Ru 49%; stretches Ru–Se"}, {"frequency_cm-1": 257, "symmetry": "Tg", "allowed_in": "Raman", "gruneisen_parameter": 1.5, "slope_cm-1_per_GPa": 2.6, "kinetic_energy_and_motion": "Se 100%"}, {"frequency_cm-1": 276, "symmetry": "Tu", "allowed_in": "infrared", "gruneisen_parameter": 1.78, "slope_cm-1_per_GPa": 3.3, "kinetic_energy_and_motion": "Ru 61%, Se 39%; stretches Ru–Se"}], "bulk_modulus_GPa": 149}, "ground_state": {"method": "r²SCAN", "program": "dft", "energy_above_hull_meV_per_atom": 0, "magnetic_order": "none"}, "notes_on_the_results": {"notes": ["A separate calculation of its harmonic spectrum, by frozen waves, found no imaginary mode at its own wavevectors.", "The remaining notes are on the crystal's structure and ground state.", "At its size, the gap in r²SCAN is typically 20 to 40% too narrow, by our tests, and can be under half the real one."]}, "run_times": {"this_property": ["r²SCAN relaxation in a fixed cell, 3 runs (12 atoms, 250 k-points): from 7 s to 8 s (both of those: 3 steps) on 16 vCPUs (AMD EPYC), summing to 23 s.", "r²SCAN DFPT Γ-point phonons with their ground state, 3 runs (12 atoms, 108 k-points): 25 to 34 s each on 16 vCPUs (AMD EPYC), summing to 88 s.", "Together these used 30 vCPU-minutes."]}}